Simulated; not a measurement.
{"property": "binding energies and charge levels of a defect pair", "host": "α-Al₂O₃", "formula": "Al2O3", "space_group": "R-3c", "defect": "Ga on a site of Al next to an interstitial O", "symbol": "Ga_Al–O_i", "method": "The defects' values and the gaps are calculated by DFT, and not measured. The main ones are the hybrid HSE06's, with PBE0's and r²SCAN's beside them where those were obtained. The program is the DFT code, a plane-wave PAW code, at 420 eV, with one mean-value k-point in each supercell. In every functional the cell is held at r²SCAN's lattice, and the host's sites and the distances between them are r²SCAN's. At each charge r²SCAN relaxed many starts in the small cell (sites, bonds made or broken, spins and random moves), and the best of those in the main cell. HSE06 then relaxed the best few at the charges that might be stable, with further starts where a carrier might settle on one atom. PBE0, whose gap is wider, relaxed HSE06's lowest states again. Charged cells have Kumagai and Oba's correction (Phys. Rev. B 89, 195205), by our own code, with the static permittivity. Band edges are the perfect crystal's in the same functional, a hybrid's from a coarse mesh plus r²SCAN's change to a fine one, and they aren't shifted to the measured gap. As a check of the size, r²SCAN's lowest structures were relaxed again in the large cell. There is no spin–orbit coupling, dispersion term or vibrational energy. Each run's spin is collinear and fixed. Open shells with no net spin were tried only on dangling bonds in a covalent crystal, or where some moments had turned over by themselves. Holes on separate anions were mostly tried only with parallel spins, so their net spin is undecided.", "known_error": "Against 60 measured levels of pairs, most of them in Si and none a deep one in an oxide, this method's HSE06 missed by 0.09 eV on average and by at most 0.42, so close levels or spins may be in the wrong order, and 14 of the 60 came out metastable or at or beyond a band's edge. Against 18 measured binding energies HSE06 missed by 0.21 eV on average and by at most 0.74, nearly always binding too strongly. Other functionals' values weren't checked against measurements. Levels in wide-gap oxides and nitrides are probably less sure, since they move with the share of exact exchange. The large cell moved about 95% of r²SCAN's levels and bindings by 0.09 eV or less, though it tends to move a layered host's further. Searching 61 defects again, with three times the random moves, found a lower state in HSE06 for 5 of them, by 0.2 to 0.5 eV, and at 7 of 183 stable charges.", "definitions": "The two parts are nearest neighbours of their kinds of site, and an interstitial lies beside its partner or on an atom beside it. A binding energy is the separate parts' energy less the pair's, so it's positive where they attract. At a fixed charge the parts share it in the cheapest way that their counted states allow, which may leave a hole (h⁺) or an electron (e⁻) to the crystal. At a given Fermi level each has its own stable charge, and electrons come and go at that level. A neutral defect is the lowest of its neutral state and its charged ones with their carriers given to the crystal, at the band's edge or self-trapped. Each charge has the lowest sites, shape and spin that were found for it, so a level may join states on unlike sites. Levels are thermodynamic. Stable charges, structures and unlabelled values are HSE06's. A level at or just beyond an edge is of a localised state, and may lie inside the real gap, above all where HSE06's is too narrow. Another functional's values are for the same charges, from its own valence band, and may lie outside its own gap. They're left out where no such state was obtained in it, or its lowest isn't counted. A state isn't counted if a carrier has over 30% of its weight spread on the far half of the atoms, so shallow, hydrogen-like levels are missing, and such a donor or acceptor shows as charged across the gap. Nor is one in which the host breaks down at an extreme charge, by joining its anions with more holes than the parts bring or by further atoms leaving their sites, though most that have a milder charge's shape do count, as do most pairs with v_O at +2. Such states weren't searched in full. A state's energy is its cell's less the perfect cell's, with its electrons exchanged at the valence band's top and no reservoir for its atoms. Its nearest atoms are in Å from its middle. An atom's moment is the spin in its share of the cell, which can be a neighbour's dangling bond's. A small v is a vacancy.", "notes_with_values_in_HSE06_unless_they_name_another_method": ["Some of these results are doubtful; see the notes after them."], "band_gap_eV": {"HSE06": 8.11, "PBE0": 8.86, "r2SCAN": 7.14}, "binding_energies": {"at_fixed_charge": [{"reaction": "Ga_Al(+1) + O_i(+1) → Ga_Al–O_i(+2)", "binding_eV": {"HSE06": 0.15, "PBE0": 0.15}}, {"reaction": "Ga_Al(0) + O_i(+1) → Ga_Al–O_i(+1)", "binding_eV": {"HSE06": 0.15, "PBE0": 0.15, "r2SCAN": 0.13, "r2SCAN_in_the_large_cell": 0.14}}, {"reaction": "Ga_Al(0) + O_i(0) → Ga_Al–O_i(0)", "binding_eV": {"HSE06": 0.03, "PBE0": 0.03, "r2SCAN": 0.03, "r2SCAN_in_the_large_cell": 0.04}}, {"reaction": "Ga_Al(0) + O_i(-2) → Ga_Al–O_i(-2)", "binding_eV": {"HSE06": 0.22, "PBE0": 0.22, "r2SCAN": 0.23, "r2SCAN_in_the_large_cell": 0.23}}, {"reaction": "Ga_Al(-2) + O_i(-2) → Ga_Al–O_i(-4)", "binding_eV": {"HSE06": 0.05, "PBE0": 0.05, "r2SCAN": 0.06, "r2SCAN_in_the_large_cell": 0.07}}], "by_fermi_level_in_HSE06": [{"fermi_level": "the valence band's top", "reaction": "Ga_Al(+1) + O_i(+2) + e⁻ → Ga_Al–O_i(+2)", "binding_eV": {"HSE06": 0.05}}, {"fermi_level": "mid-gap", "reaction": "Ga_Al(0) + O_i(0) → Ga_Al–O_i(0)", "binding_eV": {"HSE06": 0.03}}, {"fermi_level": "the conduction band's bottom", "reaction": "Ga_Al(-2) + O_i(-2) → Ga_Al–O_i(-4)", "binding_eV": {"HSE06": 0.05}}], "between_neutral_defects_in_HSE06": {"binding_eV": {"HSE06": 0.03}, "with_their_carriers_in_the_crystal": []}}, "stable_charges_in_HSE06": [2, 1, 0, -2, -4], "charge_transition_levels": [{"transition": "(+2/+1)", "above_valence_band_eV": {"HSE06": 0.16, "PBE0": 0.54, "r2SCAN": -0.34, "r2SCAN_in_the_large_cell": -0.34}, "below_conduction_band_in_HSE06_eV": 7.94}, {"transition": "(+1/0)", "above_valence_band_eV": {"HSE06": 1.34, "PBE0": 1.73, "r2SCAN": 0.65, "r2SCAN_in_the_large_cell": 0.66}, "below_conduction_band_in_HSE06_eV": 6.76}, {"transition": "(0/-2)", "above_valence_band_eV": {"HSE06": 4.17, "PBE0": 4.55, "r2SCAN": 3.34, "r2SCAN_in_the_large_cell": 3.34}, "below_conduction_band_in_HSE06_eV": 3.94}, {"transition": "(-2/-4)", "above_valence_band_eV": {"HSE06": 7.58, "PBE0": 7.96, "r2SCAN": 6.82, "r2SCAN_in_the_large_cell": 6.81}, "below_conduction_band_in_HSE06_eV": 0.53}], "levels_of_metastable_charges_between": [{"transition": "(0/-1)", "above_valence_band_eV": {"HSE06": 4.54, "r2SCAN": 3.56}, "below_conduction_band_in_HSE06_eV": 3.57}, {"transition": "(-1/-2)", "above_valence_band_eV": {"HSE06": 3.8, "r2SCAN": 3.11}, "below_conduction_band_in_HSE06_eV": 4.31}, {"transition": "(-2/-3)", "above_valence_band_eV": {"HSE06": 8.07, "r2SCAN": 7.28}, "below_conduction_band_in_HSE06_eV": 0.03}, {"transition": "(-3/-4)", "above_valence_band_eV": {"HSE06": 7.09, "r2SCAN": 6.37}, "below_conduction_band_in_HSE06_eV": 1.02}], "parts_alone": {"Ga_Al": {"stable_charges_in_HSE06": [1, 0, -2], "charge_transition_levels": [{"transition": "(+1/0)", "above_valence_band_eV": {"HSE06": 0.16, "PBE0": 0.54}, "below_conduction_band_in_HSE06_eV": 7.94}, {"transition": "(0/-2)", "above_valence_band_eV": {"HSE06": 7.5, "PBE0": 7.88, "r2SCAN": 6.73, "r2SCAN_in_the_large_cell": 6.73}, "below_conduction_band_in_HSE06_eV": 0.61}], "levels_of_metastable_charges_between": [{"transition": "(0/-1)", "above_valence_band_eV": {"HSE06": 7.8, "PBE0": 8.19, "r2SCAN": 6.99, "r2SCAN_in_the_large_cell": 6.99}, "below_conduction_band_in_HSE06_eV": 0.31}, {"transition": "(-1/-2)", "above_valence_band_eV": {"HSE06": 7.19, "PBE0": 7.57, "r2SCAN": 6.47, "r2SCAN_in_the_large_cell": 6.46}, "below_conduction_band_in_HSE06_eV": 0.91}]}, "O_i": {"stable_charges_in_HSE06": [2, 1, 0, -2], "charge_transition_levels": [{"transition": "(+2/+1)", "above_valence_band_eV": {"HSE06": 0.1, "PBE0": 0.47, "r2SCAN": -0.36, "r2SCAN_in_the_large_cell": -0.35}, "below_conduction_band_in_HSE06_eV": 8.01}, {"transition": "(+1/0)", "above_valence_band_eV": {"HSE06": 1.23, "PBE0": 1.6, "r2SCAN": 0.55, "r2SCAN_in_the_large_cell": 0.56}, "below_conduction_band_in_HSE06_eV": 6.88}, {"transition": "(0/-2)", "above_valence_band_eV": {"HSE06": 4.26, "PBE0": 4.64, "r2SCAN": 3.44, "r2SCAN_in_the_large_cell": 3.44}, "below_conduction_band_in_HSE06_eV": 3.84}], "levels_of_metastable_charges_between": [{"transition": "(0/-1)", "above_valence_band_eV": {"HSE06": 4.68, "PBE0": 5.07, "r2SCAN": 3.72, "r2SCAN_in_the_large_cell": 3.72}, "below_conduction_band_in_HSE06_eV": 3.42}, {"transition": "(-1/-2)", "above_valence_band_eV": {"HSE06": 3.84, "PBE0": 4.22, "r2SCAN": 3.16, "r2SCAN_in_the_large_cell": 3.16}, "below_conduction_band_in_HSE06_eV": 4.27}]}}, "states": [{"method": "HSE06", "charge": 2, "stable_for_fermi_levels_eV": [0.0, 0.16], "net_spin_μB": 2, "structure": "One Ga lies 0.79 Å from a 6-fold site of Al, with 4 O at 1.79 to 1.97 Å. One O lies 0.98 Å from a 4-fold site of O, with 1 O at 1.37 Å, 1 Al at 1.85 Å and 1 Ga at 1.97 Å. Those two atoms are 1.97 Å apart. Its largest moments, in μB, are 0.69 on O, 0.62 on O, 0.28 on O and 0.22 on O.", "energy_eV": {"HSE06": -3804.613}, "of_which_Kumagai_Oba_correction_eV": 0.861, "nearest_atoms": ["O -0.23 0.00 -0.95", "Ga 0.23 0.00 0.95", "O -1.59 -0.02 -1.11", "O 2.02 -0.06 0.98", "O -0.75 -1.49 1.07", "O -0.54 1.62 1.04", "Al 0.41 0.04 -2.69", "O 1.22 -1.36 -1.41", "O 1.14 1.61 -1.46", "O 1.93 2.67 -3.31"], "next_state_found": {"method": "HSE06", "higher_by_eV": {"HSE06": 0.04}, "net_spin_μB": 2, "structure": "One Ga lies on a 6-fold site of Al, with 5 O at 1.80 to 2.04 Å. One O lies between the sites, with 1 O at 1.30 Å and 1 Al at 1.88 Å. Those two atoms are 2.51 Å apart. Of the host's other atoms, these have drawn apart: Al–O from 1.86 to 2.44 Å. Its largest moments, in μB, are 0.68 on O, 0.61 on O, 0.37 on O and 0.13 on O."}}, {"method": "HSE06", "charge": 1, "stable_for_fermi_levels_eV": [0.16, 1.34], "net_spin_μB": 1, "structure": "One Ga lies on a 6-fold site of Al, with 6 O at 1.81 to 2.30 Å. One O lies 0.92 Å from a 4-fold site of O, with 1 O at 1.31 Å and 1 Al at 1.77 Å. Those two atoms are 2.49 Å apart. Of the host's other atoms, these have drawn apart: Al–O from 1.86 to 2.50 Å. Its largest moments, in μB, are 0.53 on O, 0.28 on O and 0.10 on O.", "energy_eV": {"HSE06": -3804.451}, "of_which_Kumagai_Oba_correction_eV": 0.284, "nearest_atoms": ["Ga 1.04 -0.37 0.58", "O -1.04 0.37 -0.58", "O -0.55 -0.75 -1.05", "Al -1.59 1.33 -1.96", "O 2.71 -0.44 1.29", "O -0.04 -1.76 1.28", "O 0.18 1.18 1.27", "O 1.68 -1.60 -0.94", "O 1.58 0.91 -0.95", "O -3.17 1.00 -0.99", "O -0.74 2.66 -0.98", "O -2.22 -0.51 1.30", "Al -1.55 -1.91 0.05"], "next_state_found": {"method": "HSE06", "higher_by_eV": {"HSE06": 0.06}, "net_spin_μB": 1, "structure": "One Ga lies on a 6-fold site of Al, with 6 O at 1.84 to 2.13 Å. One O lies between the sites, with 1 O at 1.31 Å and 1 Al at 1.76 Å. Those two atoms are 2.88 Å apart. Of the host's other atoms, these have drawn apart: Al–O from 1.86 to 2.55 Å. Its largest moments, in μB, are 0.57 on O, 0.19 on O and 0.13 on O."}}, {"method": "HSE06", "charge": 0, "stable_for_fermi_levels_eV": [1.34, 4.17], "net_spin_μB": 0, "structure": "One Ga lies on a 6-fold site of Al, with 6 O at 1.86 to 2.11 Å. One O lies 0.73 Å from a 4-fold site of O, with 1 O at 1.43 Å and 2 Al at 1.84 to 1.91 Å. Those two atoms are 2.54 Å apart.", "energy_eV": {"HSE06": -3803.106}, "of_which_Kumagai_Oba_correction_eV": 0, "nearest_atoms": ["O -0.79 -0.31 -0.94", "Ga 0.79 0.31 0.94", "O -0.88 0.83 -0.09", "Al -1.68 -1.24 0.36", "O 2.49 0.16 1.69", "O -0.21 -1.15 1.64", "O 0.03 1.85 1.76", "Al 0.79 0.22 -1.89", "O 1.47 1.54 -0.53", "O 1.52 -1.01 -0.53", "O 0.07 -1.28 -2.76", "Al -1.70 1.79 -1.39", "O -0.90 -2.70 -0.49", "O -2.40 0.42 -2.71"], "next_state_found": {"method": "HSE06", "higher_by_eV": {"HSE06": 0.17}, "net_spin_μB": 0, "structure": "One Ga lies on a 6-fold site of Al, with 7 O at 1.89 to 2.29 Å. One O lies 0.75 Å from a 4-fold site of O, with 1 O at 1.43 Å and 2 Al at 1.86 to 1.90 Å. Those two atoms are 2.29 Å apart."}}, {"method": "HSE06", "charge": -1, "stable_for_fermi_levels_eV": null, "net_spin_μB": 1, "structure": "One O lies between the sites, with 3 Al at 1.85 to 2.05 Å, 3 O at 1.86 to 2.34 Å and 1 Ga at 2.30 Å. One Ga lies on a 6-fold site of Al, with 7 O at 1.90 to 2.30 Å. Those two atoms are 2.30 Å apart. Of the host's other atoms, these have drawn apart: Al–O from 1.97 to 2.73 Å. Its largest moments, in μB, are 0.48 on O and 0.44 on O.", "energy_eV": {"HSE06": -3798.567}, "of_which_Kumagai_Oba_correction_eV": 0.035}, {"method": "HSE06", "charge": -2, "stable_for_fermi_levels_eV": [4.17, 7.58], "net_spin_μB": 0, "structure": "One O lies between the sites, with 3 Al at 1.85 to 1.89 Å, 1 Ga at 2.03 Å and 3 O at 2.14 to 2.31 Å. One O lies between the sites, with 4 Al at 1.87 to 1.92 Å and 4 O at 2.14 to 2.42 Å. One Ga lies 0.34 Å from a 6-fold site of Al, with 7 O at 1.88 to 2.33 Å. A 4-fold site of O is empty, 1.07 Å from the O, 1.14 Å from the O and 3.09 Å from the Ga.", "energy_eV": {"HSE06": -3794.767}, "of_which_Kumagai_Oba_correction_eV": 0.345, "nearest_atoms": ["O 0.09 -0.21 -0.24", "O 0.04 0.85 1.61", "Ga -0.48 -0.95 -2.03", "Al -0.50 1.57 -0.02", "Al -0.50 -0.96 1.35", "Al 1.81 0.24 -0.75", "Al 1.80 0.39 2.07", "O -1.54 0.56 -1.69", "O -1.50 -2.46 -1.48", "O 1.36 -1.30 -1.69", "Al -0.47 1.54 3.33", "O 0.17 0.23 -3.66", "O 1.31 1.94 3.01", "O -1.55 0.10 3.04", "O 0.19 -2.36 -3.74", "O -2.07 -1.07 -3.74", "O 0.88 -1.08 2.81", "O 0.89 1.70 -1.51", "O 2.48 1.56 0.67", "O 2.50 -0.94 0.65", "O 0.19 -2.60 0.65", "O 0.19 3.21 0.66", "O -2.26 1.56 0.65"], "next_state_found": {"method": "HSE06", "higher_by_eV": {"HSE06": 0.07}, "net_spin_μB": 0, "structure": "One O lies between the sites, with 3 Al at 1.85 to 1.94 Å, 1 Ga at 1.93 Å and 4 O at 2.18 to 2.38 Å. One O lies between the sites, with 3 Al at 1.86 to 1.95 Å, 1 Ga at 1.95 Å and 3 O at 2.18 to 2.31 Å. One Ga lies on a 6-fold site of Al, with 7 O at 1.92 to 2.29 Å. A 4-fold site of O is empty, 1.14 Å from the O, 1.12 Å from the O and 1.69 Å from the Ga."}}, {"method": "HSE06", "charge": -3, "stable_for_fermi_levels_eV": null, "net_spin_μB": 1, "structure": "One O lies between the sites, with 4 Al at 1.85 to 1.97 Å and 3 O at 2.17 to 2.29 Å. One O lies between the sites, with 4 Al at 1.85 to 1.90 Å and 4 O at 2.17 to 2.40 Å. One Ga lies on a 6-fold site of Al, with 6 O at 1.99 to 2.25 Å. A 4-fold site of O is empty, 1.08 Å from the O, 1.20 Å from the O and 4.08 Å from the Ga. Its largest moments, in μB, are 0.45 on Ga, 0.13 on O, 0.11 on O and 0.10 on O.", "energy_eV": {"HSE06": -3786.694}, "of_which_Kumagai_Oba_correction_eV": 0.921}, {"method": "HSE06", "charge": -4, "stable_for_fermi_levels_eV": [7.58, 8.11], "net_spin_μB": 0, "structure": "One O lies between the sites, with 4 Al at 1.84 to 1.97 Å and 3 O at 2.20 to 2.33 Å. One O lies between the sites, with 4 Al at 1.82 to 1.91 Å and 5 O at 2.21 to 2.35 Å. One Ga lies 0.54 Å from a 6-fold site of Al, with 6 O at 2.04 to 2.51 Å. A 4-fold site of O is empty, 1.09 Å from the O, 1.31 Å from the O and 4.00 Å from the Ga. Of the host's other atoms, these have drawn together: Al–O from 3.22 to 2.06 Å. Of the host's other atoms, these have drawn apart: Al–O from 1.97 to 2.57 Å and O–Al from 1.97 to 2.57 Å.", "energy_eV": {"HSE06": -3779.608}, "of_which_Kumagai_Oba_correction_eV": 1.789, "nearest_atoms": ["O -1.04 -0.84 -0.88", "O -1.25 0.07 1.16", "Ga 3.01 1.08 -0.29", "Al -1.36 0.91 -0.45", "Al -1.60 -1.67 0.67", "O 0.65 0.82 0.00", "Al -1.63 0.91 2.79", "Al 0.61 -0.26 1.47", "Al 0.74 -0.37 -1.41", "Al -1.54 -1.53 -2.65", "O 4.20 -0.53 0.04", "O 4.03 2.83 0.01", "O 0.20 -1.94 -2.32", "O -2.81 -0.48 2.62", "O 0.16 1.31 2.38", "O -2.64 -0.14 -2.41", "O -0.20 -1.75 2.20", "O -0.24 1.08 -2.22", "O 2.35 2.42 -2.28", "O 2.32 -0.28 -2.28", "O 4.62 1.05 -2.21", "O 1.43 -1.59 -0.01", "O -3.29 0.95 0.00", "O -0.88 -3.24 0.00"]}, {"method": "HSE06", "charge": -5, "stable_for_fermi_levels_eV": null, "net_spin_μB": 1, "structure": "One O lies between the sites, with 4 Al at 1.84 to 1.96 Å and 3 O at 2.20 to 2.33 Å. One O lies between the sites, with 4 Al at 1.82 to 1.91 Å and 5 O at 2.20 to 2.33 Å. One Ga lies 0.84 Å from a 6-fold site of Al, with 3 O at 2.02 to 2.35 Å. A 4-fold site of O is empty, 1.09 Å from the O, 1.32 Å from the O and 3.91 Å from the Ga. Of the host's other atoms, these have drawn together: Al–O from 3.22 to 1.97 Å. Of the host's other atoms, these have drawn apart: Al–O from 1.97 to 2.60 Å, Al–O from 1.97 to 2.58 Å and O–Al from 1.97 to 2.58 Å. Its largest moments, in μB, are 0.43 on Ga.", "energy_eV": {"HSE06": -3770.399}, "of_which_Kumagai_Oba_correction_eV": 2.894}], "search": {"charges_tried": [-6, -5, -4, -3, -2, -1, 0, 1, 2], "r2SCAN_relaxations_in_the_small_cell": 569, "r2SCAN_relaxations_in_the_main_cell": 71, "HSE06_relaxations": 41}, "host_crystal": {"lattice": "relaxed in r²SCAN", "primitive_cell_Å": ["-4.7587 0.0000 0.0000", "2.3794 -4.1212 0.0000", "-2.3794 1.3737 4.3315"], "atoms_Å": ["Al -4.7587 0.0000 1.9243", "Al 0.0000 -2.7474 2.4072", "Al -2.3794 -1.3737 0.2415", "Al -2.3794 -1.3737 4.0901", "O -3.3008 0.0000 3.2487", "O -1.4579 -2.7474 1.0829", "O -3.1083 -2.8586 3.2487", "O -1.6504 0.1112 1.0829", "O -0.7289 -1.2626 3.2487", "O -4.0298 -1.4849 1.0829"], "static_permittivity_in_r2SCAN_xx_yy_zz": [9.3, 9.3, 11.3], "supercells": {"small": {"atoms": 80, "nearest_image_Å": 9.5}, "main": {"atoms": 190, "nearest_image_Å": 12.7, "matrix": [[-2, -3, -1], [0, 2, -1], [3, 0, -1]], "k_point": [0.23, -0.23, -0.25]}, "large": {"atoms": 380, "nearest_image_Å": 16.1}}}, "notes_on_the_results": {"notes_with_values_in_HSE06_unless_they_name_another_method": ["Ga_Al–O_i(+2) has another spin within 0.1 eV, so its spin is undecided.", "Ga_Al–O_i(-4) has more electrons than such parts usually hold, near the conduction band, so some may be the host's own.", "Ga_Al–O_i(-4) fits a point charge poorly, so its correction may be off by 0.2 eV, by a rough estimate.", "Ga_Al–O_i(+2) has a state in which atoms of the host have joined or left their sites to take the further holes, which isn't counted. It would lie under the less positive charges for a Fermi level below 0.32 eV. The state that is given lies 0.16 eV above it.", "Ga_Al(-2) has more electrons than such parts usually hold, near the conduction band, so some may be the host's own.", "O_i(+2) has another spin within 0.1 eV, so its spin is undecided.", "O_i(+2) has a state in which atoms of the host have joined or left their sites to take the further holes, which isn't counted. It would lie under the less positive charges for a Fermi level below 0.34 eV. The state that is given lies 0.24 eV above it."]}, "run_times": ["search of many r²SCAN relaxations, four at a time, in the small cell, 13 runs (80 to 81 atoms): 434 to 1,225 s each on 16 vCPUs (AMD EPYC, Intel Xeon).", "r²SCAN relaxation, in the main cell, 72 runs: 32 to 200 s each on 8 vCPUs (AMD EPYC, Intel Xeon).", "HSE06 band edges, in the primitive cell (10 atoms): 9 s on 32 vCPUs (AMD EPYC).", "r²SCAN band edges, in the primitive cell, 2 runs (10 atoms): 8 to 29 s each on 32 vCPUs (AMD EPYC).", "HSE06 relaxation, in the main cell, 42 runs: 5 to 22 s each on one H100.", "r²SCAN relaxation, in the large cell: 32 s on 32 vCPUs (AMD EPYC).", "r²SCAN relaxation, in the large cell, 5 runs: 5 to 11 s each on one H100.", "PBE0 relaxation, in the main cell, 6 runs: 5 to 10 s each on one H100.", "PBE0 band edges, in the primitive cell (10 atoms): 10 s on 32 vCPUs (AMD EPYC)."]}